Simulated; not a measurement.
{"material": "PtHg4", "space_group": "Im-3m (229)", "method": "Plane-wave PAW DFT in our DFT code, on a perfect, fully ordered crystal, which may really be disordered, or stable only at another pressure or temperature. The main method, r²SCAN, relaxed it at 0 K within its space group, and searched its primitive cell for a lower electronic or magnetic state. Its Fermi surface is in r²SCAN, PBEsol, LAK (the meta-GGA of Lebeda, Aschebrock and Kümmel), HSE06 and r²SCAN with spin–orbit coupling, all from that structure and any moments, with no further search. Spin–orbit coupling is left out unless it's named. The interpolated bands were cut into sheets at a row of energies, for a thermal mean at 295 K, and Chambers's formula was summed over the electrons' semiclassical orbits on them, without magnetic breakdown. Except in any section on phonons, the scattering isn't calculated. Every state is assumed to have either the same mean free path λ or the same relaxation time, whose size then cancels from the weak-field Hall coefficient.", "definitions": "The Hall tensor R is that of E = (R B) × J, and is negative for electrons. Its mean is a third of its trace. The Hall density is 1/|eR|, from that mean, and counts the carriers only for a single round pocket. ρλ is the resistivity times an equal path, and its mean is that of the mean conductivity. The Hall mobility is the size of the mean R over the mean resistivity, so in an anisotropic metal it mixes directions. It's left out where the anisotropy is extreme, or puts it above the mobility for every choice of axes. The ballistic conductance is per area of the named plane. x lies along a, y in the plane of a and b, and z at right angles to both.", "tests": "Our tests, as shares of a Hall tensor's largest component (or of 0.5e-10 m³/C, if that is more), for assumed scattering: in the main method, finer meshes and sheets moved about 4,000 metals' tensors at 0 K by a median 0.3%, about one in 100 by over 10%, and the worst by 56%. Our own sum over the triangles stands in for the orbits where the usual sheets failed, where ρλ differs over tenfold between directions, or where the tensors at 0 and 295 K lie very far apart. In PBEsol, VASP with BoltzTraP2 repeated 131 cells of up to 8 atoms within a median 2.5% for equal paths and 5% for equal times, though a tenth were over about 20% off, and the worst 73%. The finer settings moved the mean transverse magnetoresistance at 100 T nm by a median 0.3% of itself and up to 20%, where it's over 0.001%. HSE06's k-mesh is twice as coarse as the others', and neither it nor the phonons' meshes were tested.", "lab_check": "Our Hall coefficients missed their lab check, which was fixed beforehand for equal paths. In 15 nonmagnetic compounds at room temperature, two of them silicides and none an aluminide, the main method's differed from the measured ones by a median 59%, with one sign wrong, and 5 of 14 elements' signs were wrong too. For equal times the compounds' differed by 57%, with no sign wrong. With the phonons' own scattering they differed by 39%, with no sign wrong, in the 14 that gave a value. Most of the measurements are of films or were read off figures, and three doubtful ones were left out. Other studies of three of our worst misses, which we looked for only afterwards, differ from those used by up to tenfold and lie nearer to ours, so these figures may overstate our errors up to twofold.", "series": ["The Hg–Pt system: Hall coefficients"], "with_the_phonons'_scattering": "Its phonons weren't calculated, so its stability is unchecked too.", "Hall_coefficient_at_295_K_for_assumed_scattering_1e-10_m3_C": {"r²SCAN": {"equal_mean_free_paths": 15.9, "equal_relaxation_times": 21.5}, "PBEsol": {"equal_mean_free_paths": 15.0, "equal_relaxation_times": 19.5}, "LAK": {"equal_mean_free_paths": 14.9, "equal_relaxation_times": 22.3}, "HSE06": {"equal_mean_free_paths": 22.2, "equal_relaxation_times": 25.1}, "r²SCAN with spin–orbit coupling": {"equal_mean_free_paths": 27.1, "equal_relaxation_times": 32.5}}, "its_mean_for_equal_paths": {"sign": "All 5 methods with a value have it positive, though they share that assumption.", "range_across_methods_1e-10_m3_C": 12.2, "as_percent_of_their_mean_size": 64.0}, "from_that_mean": {"r²SCAN": {"sign": "as of holes", "Hall_density_1e22_per_cm3": 0.393, "Hall_density_per_atom": 0.0975, "Hall_mobility_for_each_nm_of_path_cm2_V_s": 4.8}, "PBEsol": {"sign": "as of holes", "Hall_density_1e22_per_cm3": 0.416, "Hall_density_per_atom": 0.103, "Hall_mobility_for_each_nm_of_path_cm2_V_s": 4.61}, "LAK": {"sign": "as of holes", "Hall_density_1e22_per_cm3": 0.418, "Hall_density_per_atom": 0.104, "Hall_mobility_for_each_nm_of_path_cm2_V_s": 4.54}, "HSE06": {"sign": "as of holes", "Hall_density_1e22_per_cm3": 0.282, "Hall_density_per_atom": 0.07, "Hall_mobility_for_each_nm_of_path_cm2_V_s": 6.08}, "r²SCAN with spin–orbit coupling": {"sign": "as of holes", "Hall_density_1e22_per_cm3": 0.23, "Hall_density_per_atom": 0.0572, "Hall_mobility_for_each_nm_of_path_cm2_V_s": 6.67}}, "by_band_in_r²SCAN_for_equal_paths": {"about": "The bands near the Fermi level, upwards in energy, but for those with next to no part. Two that a screw axis sticks together on a face of the zone count as one.", "bands": [{"percent_of_the_conductivity": 0.3, "part_of_the_mean_Hall_coefficient_1e-10_m3_C": 0.453}, {"percent_of_the_conductivity": 0.8, "part_of_the_mean_Hall_coefficient_1e-10_m3_C": 0.951}, {"percent_of_the_conductivity": 66.9, "part_of_the_mean_Hall_coefficient_1e-10_m3_C": 21.7}, {"percent_of_the_conductivity": 24.6, "part_of_the_mean_Hall_coefficient_1e-10_m3_C": -4.89}, {"percent_of_the_conductivity": 7.4, "part_of_the_mean_Hall_coefficient_1e-10_m3_C": -2.33}]}, "magnetoresistance": {"about": "The rise of the resistivity in a field, in % and to no finer than 0.001, for equal paths. It depends only on the field times the path. A mean is over fields and currents along x, y and z. These values have no lab check.", "transverse_mean": {"r²SCAN": {"100 T nm": 2.5, "1000 T nm": 110.0}, "PBEsol": {"100 T nm": 2.4, "1000 T nm": 110.0}, "LAK": {"100 T nm": 2.5, "1000 T nm": 110.0}, "HSE06": {"100 T nm": 2.5, "1000 T nm": 120.0}, "r²SCAN with spin–orbit coupling": {"100 T nm": 2.3, "1000 T nm": 130.0}}, "longitudinal_mean": {"r²SCAN": {"100 T nm": 1.4, "1000 T nm": 25.0}, "PBEsol": {"100 T nm": 1.4, "1000 T nm": 25.0}, "LAK": {"100 T nm": 1.4, "1000 T nm": 25.0}, "HSE06": {"100 T nm": 1.4, "1000 T nm": 25.0}, "r²SCAN with spin–orbit coupling": {"100 T nm": 1.0, "1000 T nm": 22.0}}}, "Fermi_surface": {"r²SCAN": {"rho_lambda_1e-16_ohm_m2": 33.1, "mean_speed_1e5_m_s": 7.39, "ballistic_conductance_1e15_S_m2": {"(001)": 0.219, "(110)": 0.222, "(111)": 0.232}}, "PBEsol": {"rho_lambda_1e-16_ohm_m2": 32.5, "mean_speed_1e5_m_s": 6.94, "ballistic_conductance_1e15_S_m2": {"(001)": 0.223, "(110)": 0.226, "(111)": 0.236}}, "LAK": {"rho_lambda_1e-16_ohm_m2": 32.9, "mean_speed_1e5_m_s": 7.91, "ballistic_conductance_1e15_S_m2": {"(001)": 0.22, "(110)": 0.224, "(111)": 0.234}}, "HSE06": {"rho_lambda_1e-16_ohm_m2": 36.4, "mean_speed_1e5_m_s": 7.37, "ballistic_conductance_1e15_S_m2": {"(001)": 0.2, "(110)": 0.202, "(111)": 0.211}}, "r²SCAN with spin–orbit coupling": {"rho_lambda_1e-16_ohm_m2": 40.7, "mean_speed_1e5_m_s": 6.48, "ballistic_conductance_1e15_S_m2": {"(001)": 0.18, "(110)": 0.181, "(111)": 0.189}}}, "at_0_K": {"Hall_coefficient_1e-10_m3_C": {"r²SCAN": {"equal_mean_free_paths": 15.3, "equal_relaxation_times": 21.9}, "r²SCAN with spin–orbit coupling": {"equal_mean_free_paths": 27.9, "equal_relaxation_times": 33.8}}, "largest_change_of_a_component_with_finer_meshes_and_sheets_in_r²SCAN": {"equal_mean_free_paths": {"1e-10_m3_C": 0.028, "percent_of_the_largest_component": 0.2}, "equal_relaxation_times": {"1e-10_m3_C": 0.054, "percent_of_the_largest_component": 0.2}}}, "copper_calculated_likewise": {"Hall_coefficient_at_295_K_1e-10_m3_C": {"with_the_phonons'_scattering": {"r²SCAN": -0.399, "PBEsol": -0.389, "RPBE": -0.477}, "equal_mean_free_paths": {"r²SCAN": -0.357, "PBEsol": -0.358, "LAK": -0.35, "HSE06": -0.375}, "equal_relaxation_times": {"r²SCAN": -0.452, "PBEsol": -0.453, "LAK": -0.444, "HSE06": -0.472}}, "transverse_magnetoresistance_at_100_T_nm_percent": {"r²SCAN": 0.027, "PBEsol": 0.027, "LAK": 0.027, "HSE06": 0.028}}, "structure_in_r²SCAN": {"conventional_cell": {"lengths_A": [6.2854, 6.2854, 6.2854], "angles_deg": [90.0, 90.0, 90.0]}, "primitive_vectors_A": [[-3.1427, 3.1427, 3.1427], [3.1427, -3.1427, 3.1427], [3.1427, 3.1427, -3.1427]], "fractional_sites": [["Pt", 0.0, 0.0, 0.0], ["Hg", 0.5, 0.5, 0.5], ["Hg", 0.0, 0.0, 0.5], ["Hg", 0.0, 0.5, 0.0], ["Hg", 0.5, 0.0, 0.0]]}, "run_times": ["r²SCAN relaxation of the crystal, with a search for lower electronic states, in our DFT code (5 atoms): 50 s on 32 vCPUs (Intel Xeon).", "r²SCAN Fermi sheets at 295 K, with their orbits in a magnetic field, in our DFT code (5 atoms): 398 s on 16 vCPUs (AMD EPYC 9755).", "r²SCAN Fermi sheets at 0 K, with their orbits in a magnetic field, in our DFT code, 2 runs (5 atoms): 31 to 88 s each on 16 vCPUs (AMD EPYC, Intel Xeon).", "PBEsol Fermi sheets at 295 K, with their orbits in a magnetic field, in our DFT code (5 atoms): 59 s on 16 vCPUs (AMD EPYC).", "LAK Fermi sheets at 295 K, with their orbits in a magnetic field, in our DFT code (5 atoms): 87 s on 16 vCPUs (Intel Xeon).", "HSE06 Fermi sheets at 295 K, with their orbits in a magnetic field, in our DFT code (5 atoms): 101 s on 16 vCPUs (AMD EPYC).", "r²SCAN with spin–orbit coupling Fermi sheets at 295 K, with their orbits in a magnetic field, in our DFT code (5 atoms): 83 s on 16 vCPUs (AMD EPYC).", "r²SCAN with spin–orbit coupling Fermi sheets at 0 K, with their orbits in a magnetic field, in our DFT code (5 atoms): 32 s on 16 vCPUs (Intel Xeon)."]}